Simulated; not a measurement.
{"formula": "Sb6O5F8", "space_group": "P1", "property": "Bader charges", "method": {"name": "r²SCAN+rVV10, with Bader's analysis of the density", "program": "our DFT code", "known_error": "In our tests on over 100 crystals, our DFT code's and VASP's mean charges of an element differed by 0.01 e in the median, and by about 0.3 e at most, in perchlorates, where our DFT code's match a calculation with all the electrons."}, "notes": ["Sites are numbered by element in the order of the structure's list, and are given only where an element's atoms differ by 0.05 e or more.", "A Bader charge is not an oxidation state: in a salt it's usually smaller, and in an alloy it also counts how the atoms share the space.", "Our own script averages the atoms' charges, and gives any maximum of the density on a bond between two like atoms of a non-metal or metalloid to those atoms.", "The values leave out spin–orbit coupling.", "The remaining notes are on the crystal's structure and ground state.", "The gap in r²SCAN+rVV10 is typically 20 to 30% too narrow, by our tests."], "caution": "The crystal's structure or ground state is in some doubt; see the notes after the results.", "structure": {"cell": {"a": 4.159, "b": 5.947, "c": 13.111, "alpha": 83.32, "beta": 86.01, "gamma": 87.27}, "sites": [["Sb", "1a", 0, 0, 0], ["Sb", "1a", 0.0395, 1.0532, 0.2966], ["Sb", "1a", 0.4581, 0.4065, 0.8203], ["Sb", "1a", 0.5528, 0.3713, 0.142], ["Sb", "1a", 0.5599, 0.5384, 0.4972], ["Sb", "1a", 0.9662, 0.9947, 0.6958], ["O", "1a", 0.0618, 0.2623, 0.1582], ["O", "1a", 0.1014, 0.2141, 0.8782], ["O", "1a", 0.5921, 0.195, 0.722], ["O", "1a", 0.5546, 0.0978, 0.2433], ["O", "1a", 0.6017, 0.1884, 0.0221], ["F", "1a", 0.0708, 0.7775, 0.2305], ["F", "1a", 0.1358, 0.5195, 0.719], ["F", "1a", 0.0448, 0.5969, 0.4645], ["F", "1a", 0.5324, 0.8489, 0.4355], ["F", "1a", 0.6546, 0.8001, 0.6428], ["F", "1a", 0.588, 0.4421, 0.3608], ["F", "1a", 0.745, 0.8418, 0.9067], ["F", "1a", 1.0288, 0.1523, 0.5576]], "relaxed_in": "r²SCAN+rVV10", "starting_structure": "a calculated one from the Alexandria database"}, "values": {"mean_charges_e": {"Sb": 2.09, "O": -1.29, "F": -0.76}, "charges_of_unlike_sites_e": {"Sb1": 2.02, "Sb2": 2.1, "Sb3": 2.05, "Sb4": 1.98, "Sb5": 2.25, "Sb6": 2.14, "F1": -0.75, "F2": -0.78, "F3": -0.77, "F4": -0.74, "F5": -0.77, "F6": -0.75, "F7": -0.8, "F8": -0.75}, "mean_basin_volumes_Å3": {"Sb": 20.7, "O": 14.3, "F": 15.6}}, "ground_state": {"method": "r²SCAN+rVV10", "program": "our DFT code", "energy_above_hull_meV_per_atom": 56, "magnetic_order": "none"}, "notes_on_the_results": {"notes": ["The remaining notes are on the crystal's structure and ground state.", "The crystal's relaxation moved far from the starting structure.", "Started from a learned potential's guess instead, DFT relaxes the crystal into another form, with space group P1 and 16.87 Å³ per atom, which is 11 meV per atom lower.", "Another structure of this formula, one from the Materials Project in space group P2_1/c, lies 21 meV per atom below the crystal."]}, "run_times": {"this_property": ["Our DFT code, r²SCAN+rVV10 single point with Bader charges (19 atoms, 140 k-points): 30 s on 16 vCPUs (AMD EPYC)."]}}